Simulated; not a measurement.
{"material": "YOs2", "space_group": "P6_3/mmc (194)", "method": "Plane-wave PAW DFT in our DFT code, on a perfect, fully ordered crystal, which may really be disordered, or stable only at another pressure or temperature. The main method, r²SCAN, relaxed it at 0 K within its space group, and searched its primitive cell for a lower electronic or magnetic state. Its Fermi surface is in r²SCAN, PBEsol, LAK (the meta-GGA of Lebeda, Aschebrock and Kümmel), HSE06 and r²SCAN with spin–orbit coupling, all from that structure and any moments, with no further search. Spin–orbit coupling is left out unless it's named. The interpolated bands were cut into sheets at a row of energies, for a thermal mean at 295 K, and Chambers's formula was summed over the electrons' semiclassical orbits on them, without magnetic breakdown. Except in any section on phonons, the scattering isn't calculated. Every state is assumed to have either the same mean free path λ or the same relaxation time, whose size then cancels from the weak-field Hall coefficient. In r²SCAN, PBEsol, LAK, HSE06 and r²SCAN with spin–orbit coupling the sheets are the program's coarser ones, since the run with the usual ones failed. The Hall tensors for assumed scattering in r²SCAN, PBEsol, LAK, HSE06 and r²SCAN with spin–orbit coupling, at 295 K, and any bands' parts of them, come instead from further runs, in which our own code summed the weak-field limit of Chambers's formula over the sheets' triangles, with no orbits. Those sheets were cut at the usual accuracy, though in PBEsol, LAK and r²SCAN with spin–orbit coupling without the program's optional refinement.", "definitions": "The Hall tensor R is that of E = (R B) × J, and is negative for electrons. Its mean is a third of its trace. The Hall density is 1/|eR|, from that mean, and counts the carriers only for a single round pocket. ρλ is the resistivity times an equal path, and its mean is that of the mean conductivity. The Hall mobility is the size of the mean R over the mean resistivity, so in an anisotropic metal it mixes directions. It's left out where the anisotropy is extreme, or puts it above the mobility for every choice of axes. The ballistic conductance is per area of the named plane. x lies along a, y in the plane of a and b, and z at right angles to both.", "tests": "Our tests, as shares of a Hall tensor's largest component (or of 0.5e-10 m³/C, if that is more), for assumed scattering: in the main method, finer meshes and sheets moved about 4,000 metals' tensors at 0 K by a median 0.3%, about one in 100 by over 10%, and the worst by 56%. Our own sum over the triangles stands in for the orbits where the usual sheets failed, where ρλ differs over tenfold between directions, or where the tensors at 0 and 295 K lie very far apart. In PBEsol, VASP with BoltzTraP2 repeated 131 cells of up to 8 atoms within a median 2.5% for equal paths and 5% for equal times, though a tenth were over about 20% off, and the worst 73%. The finer settings moved the mean transverse magnetoresistance at 100 T nm by a median 0.3% of itself and up to 20%, where it's over 0.001%. HSE06's k-mesh is twice as coarse as the others', and neither it nor the phonons' meshes were tested.", "lab_check": "Our Hall coefficients missed their lab check, which was fixed beforehand for equal paths. In 15 nonmagnetic compounds at room temperature, two of them silicides and none an aluminide, the main method's differed from the measured ones by a median 59%, with one sign wrong, and 5 of 14 elements' signs were wrong too. For equal times the compounds' differed by 57%, with no sign wrong. With the phonons' own scattering they differed by 39%, with no sign wrong, in the 14 that gave a value. Most of the measurements are of films or were read off figures, and three doubtful ones were left out. Other studies of three of our worst misses, which we looked for only afterwards, differ from those used by up to tenfold and lie nearer to ours, so these figures may overstate our errors up to twofold.", "series": ["Crystals in P6_3/mmc with 2+6 Os and 4 X in the primitive cell: Hall coefficients"], "doubts": ["Some of these results are doubtful; see the notes after them."], "with_the_phonons'_scattering": "Its phonons weren't calculated, so its stability is unchecked too.", "Hall_coefficient_at_295_K_for_assumed_scattering_1e-10_m3_C": {"r²SCAN": {"equal_mean_free_paths": {"field along a": 1.03, "field along c": 1.88, "mean": 1.31}, "equal_relaxation_times": {"field along a": 2.29, "field along c": -2.07, "mean": 0.833}}, "PBEsol": {"equal_mean_free_paths": {"field along a": 1.13, "field along c": 1.99, "mean": 1.42}, "equal_relaxation_times": {"field along a": 2.02, "field along c": -1.94, "mean": 0.699}}, "LAK": {"equal_mean_free_paths": {"field along a": 0.686, "field along c": 2.45, "mean": 1.28}, "equal_relaxation_times": {"field along a": 2.2, "field along c": -0.698, "mean": 1.24}}, "HSE06": {"equal_mean_free_paths": {"field along a": 0.368, "field along c": -0.79, "mean": -0.018}, "equal_relaxation_times": {"field along a": 3.17, "field along c": -3.15, "mean": 1.06}}, "r²SCAN with spin–orbit coupling": {"equal_mean_free_paths": {"field along a": -0.227, "field along c": -2.41, "mean": -0.955}, "equal_relaxation_times": {"field along a": 0.651, "field along c": -4.74, "mean": -1.15}}}, "its_mean_for_equal_paths": {"sign": "The methods disagree on its sign.", "range_across_methods_1e-10_m3_C": 2.38, "as_percent_of_their_mean_size": 240.0}, "from_that_mean": {"r²SCAN": {"sign": "as of holes", "Hall_density_1e22_per_cm3": 4.76, "Hall_density_per_atom": 0.85, "Hall_mobility_for_each_nm_of_path_cm2_V_s": 1.25}, "PBEsol": {"sign": "as of holes", "Hall_density_1e22_per_cm3": 4.41, "Hall_density_per_atom": 0.788, "Hall_mobility_for_each_nm_of_path_cm2_V_s": 1.39}, "LAK": {"sign": "as of holes", "Hall_density_1e22_per_cm3": 4.89, "Hall_density_per_atom": 0.875, "Hall_mobility_for_each_nm_of_path_cm2_V_s": 1.2}, "r²SCAN with spin–orbit coupling": {"sign": "as of electrons", "Hall_density_1e22_per_cm3": 6.54, "Hall_density_per_atom": 1.17, "Hall_mobility_for_each_nm_of_path_cm2_V_s": 0.736}}, "by_band_in_r²SCAN_for_equal_paths": {"about": "The bands near the Fermi level, upwards in energy, but for those with next to no part. Two that a screw axis sticks together on a face of the zone count as one.", "bands": [{"percent_of_the_conductivity": 0.0, "part_of_the_mean_Hall_coefficient_1e-10_m3_C": 0.005}, {"percent_of_the_conductivity": 2.0, "part_of_the_mean_Hall_coefficient_1e-10_m3_C": 0.481}, {"percent_of_the_conductivity": 5.2, "part_of_the_mean_Hall_coefficient_1e-10_m3_C": 0.945}, {"percent_of_the_conductivity": 39.9, "part_of_the_mean_Hall_coefficient_1e-10_m3_C": 1.17}, {"percent_of_the_conductivity": 52.9, "part_of_the_mean_Hall_coefficient_1e-10_m3_C": -1.28}]}, "magnetoresistance": {"about": "The rise of the resistivity in a field, in % and to no finer than 0.001, for equal paths. It depends only on the field times the path. A mean is over fields and currents along x, y and z. These values have no lab check.", "transverse_mean": {"r²SCAN": {"100 T nm": 1.6, "1000 T nm": 48.0}, "PBEsol": {"100 T nm": 1.6, "1000 T nm": 48.0}, "LAK": {"100 T nm": 1.4, "1000 T nm": 47.0}, "HSE06": {"100 T nm": 1.6, "1000 T nm": 47.0}, "r²SCAN with spin–orbit coupling": {"100 T nm": 1.2, "1000 T nm": 45.0}}, "longitudinal_mean": {"r²SCAN": {"100 T nm": 0.58, "1000 T nm": 13.0}, "PBEsol": {"100 T nm": 0.59, "1000 T nm": 13.0}, "LAK": {"100 T nm": 0.55, "1000 T nm": 12.0}, "HSE06": {"100 T nm": 0.6, "1000 T nm": 13.0}, "r²SCAN with spin–orbit coupling": {"100 T nm": 0.44, "1000 T nm": 13.0}}, "in_r²SCAN_at_100_T_nm": {"field along x": {"current along x": 0.76, "current along y": 1.5, "current along z": 0.98}, "field along y": {"current along x": 1.5, "current along y": 0.77, "current along z": 0.98}, "field along z": {"current along x": 2.2, "current along y": 2.2, "current along z": 0.22}}}, "Fermi_surface": {"r²SCAN": {"rho_lambda_1e-16_ohm_m2": {"along a": 12.7, "along c": 7.78, "mean": 10.5}, "mean_speed_1e5_m_s": 3.51, "ballistic_conductance_1e15_S_m2": {"(0001)": 0.804, "(10-10)": 0.602, "(11-20)": 0.611, "(10-11)": 0.701}}, "PBEsol": {"rho_lambda_1e-16_ohm_m2": {"along a": 12.4, "along c": 7.52, "mean": 10.2}, "mean_speed_1e5_m_s": 3.4, "ballistic_conductance_1e15_S_m2": {"(0001)": 0.831, "(10-10)": 0.62, "(11-20)": 0.63, "(10-11)": 0.721}}, "LAK": {"rho_lambda_1e-16_ohm_m2": {"along a": 12.7, "along c": 8.03, "mean": 10.6}, "mean_speed_1e5_m_s": 3.49, "ballistic_conductance_1e15_S_m2": {"(0001)": 0.778, "(10-10)": 0.595, "(11-20)": 0.605, "(10-11)": 0.693}}, "HSE06": {"rho_lambda_1e-16_ohm_m2": {"along a": 14.1, "along c": 9.5, "mean": 12.2}, "mean_speed_1e5_m_s": 3.95, "ballistic_conductance_1e15_S_m2": {"(0001)": 0.674, "(10-10)": 0.531, "(11-20)": 0.541, "(10-11)": 0.611}}, "r²SCAN with spin–orbit coupling": {"rho_lambda_1e-16_ohm_m2": {"along a": 16.7, "along c": 8.95, "mean": 13.0}, "mean_speed_1e5_m_s": 2.86, "ballistic_conductance_1e15_S_m2": {"(0001)": 0.681, "(10-10)": 0.465, "(11-20)": 0.469, "(10-11)": 0.563}}}, "at_0_K": {"Hall_coefficient_1e-10_m3_C": {"r²SCAN": {"equal_mean_free_paths": {"field along a": 0.902, "field along c": 2.73, "mean": 1.51}, "equal_relaxation_times": {"field along a": 2.11, "field along c": -2.18, "mean": 0.678}}}, "largest_change_of_a_component_with_finer_meshes_and_sheets_in_r²SCAN": {"equal_mean_free_paths": {"1e-10_m3_C": 0.005, "percent_of_the_largest_component": 0.2}, "equal_relaxation_times": {"1e-10_m3_C": 0.006, "percent_of_the_largest_component": 0.3}}}, "copper_calculated_likewise": {"Hall_coefficient_at_295_K_1e-10_m3_C": {"with_the_phonons'_scattering": {"r²SCAN": -0.399, "PBEsol": -0.389, "RPBE": -0.477}, "equal_mean_free_paths": {"r²SCAN": -0.357, "PBEsol": -0.358, "LAK": -0.35, "HSE06": -0.375}, "equal_relaxation_times": {"r²SCAN": -0.452, "PBEsol": -0.453, "LAK": -0.444, "HSE06": -0.472}}, "transverse_magnetoresistance_at_100_T_nm_percent": {"r²SCAN": 0.027, "PBEsol": 0.027, "LAK": 0.027, "HSE06": 0.028}}, "structure_in_r²SCAN": {"conventional_cell": {"lengths_A": [5.2763, 5.2763, 8.8975], "angles_deg": [90.0, 90.0, 120.0]}, "primitive_vectors_A": [[5.2763, 0.0, 0.0], [-2.6382, 4.5694, 0.0], [0.0, 0.0, 8.8975]], "fractional_sites": [["Y", 0.3333, 0.6667, 0.0658], ["Y", 0.6667, 0.3333, 0.5658], ["Y", 0.6667, 0.3333, 0.9342], ["Y", 0.3333, 0.6667, 0.4342], ["Os", 0.0, 0.0, 0.0], ["Os", 0.0, 0.0, 0.5], ["Os", 0.8288, 0.6575, 0.25], ["Os", 0.3425, 0.1712, 0.25], ["Os", 0.8288, 0.1712, 0.25], ["Os", 0.1712, 0.3425, 0.75], ["Os", 0.6575, 0.8288, 0.75], ["Os", 0.1712, 0.8288, 0.75]]}, "notes_on_the_results": {"doubts": ["In HSE06 the program warned of a possible lower state, with a gap or unpaired spins, though true metals can get that warning too. None was searched for.", "For a field along at least one axis, the Hall coefficient's sign depends on the scattering."]}, "run_times": ["r²SCAN relaxation of the crystal, with a search for lower electronic states, in our DFT code (12 atoms): 382 s on 32 vCPUs (AMD EPYC 9755).", "r²SCAN Fermi sheets at 295 K, with their orbits in a magnetic field, in our DFT code, in which at least one calculation stopped for want of memory: 51 s on 16 vCPUs (AMD EPYC).", "r²SCAN Fermi sheets at 295 K, with their orbits in a magnetic field, in our DFT code (12 atoms): 101 s on 16 vCPUs (Intel Xeon).", "r²SCAN Fermi sheets at 0 K, with their orbits in a magnetic field, in our DFT code, 2 runs (12 atoms): 31 to 82 s each on 16 vCPUs (AMD EPYC, Intel Xeon).", "PBEsol Fermi sheets at 295 K, with their orbits in a magnetic field, in our DFT code, in which at least one calculation stopped for want of memory: 62 s on 16 vCPUs (Intel Xeon).", "PBEsol Fermi sheets at 295 K, with their orbits in a magnetic field, in our DFT code (12 atoms): 124 s on 16 vCPUs (Intel Xeon).", "LAK Fermi sheets at 295 K, with their orbits in a magnetic field, in our DFT code, in which at least one calculation stopped for want of memory: 95 s on 16 vCPUs (Intel Xeon).", "LAK Fermi sheets at 295 K, with their orbits in a magnetic field, in our DFT code (12 atoms): 84 s on 16 vCPUs (Intel Xeon).", "HSE06 Fermi sheets at 295 K, with their orbits in a magnetic field, in our DFT code, in which at least one calculation stopped for want of memory: 138 s on 16 vCPUs (Intel Xeon).", "HSE06 Fermi sheets at 295 K, with their orbits in a magnetic field, in our DFT code (12 atoms): 47 s on 16 vCPUs (Intel Xeon).", "r²SCAN with spin–orbit coupling Fermi sheets at 295 K, with their orbits in a magnetic field, in our DFT code, in which at least one calculation stopped for want of memory: 317 s on 16 vCPUs (Intel Xeon).", "r²SCAN with spin–orbit coupling Fermi sheets at 295 K, with their orbits in a magnetic field, in our DFT code (12 atoms): 202 s on 16 vCPUs (Intel Xeon).", "r²SCAN Fermi sheets at 295 K, for the sum over their triangles, in our DFT code (12 atoms): 448 s on 16 vCPUs (AMD EPYC).", "PBEsol Fermi sheets at 295 K, for the sum over their triangles, in our DFT code (12 atoms): 96 s on 16 vCPUs (Intel Xeon).", "LAK Fermi sheets at 295 K, for the sum over their triangles, in our DFT code (12 atoms): 42 s on 16 vCPUs (AMD EPYC).", "HSE06 Fermi sheets at 295 K, for the sum over their triangles, in our DFT code, 2 runs (12 atoms): 70 to 779 s each on 16 vCPUs (AMD EPYC, Intel Xeon).", "r²SCAN with spin–orbit coupling Fermi sheets at 295 K, for the sum over their triangles, in our DFT code (12 atoms): 96 s on 16 vCPUs (AMD EPYC)."]}